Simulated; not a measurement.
{"formula": "ScPt5Zn4", "space_group": "P4/mmm", "property": "relaxed structure and formation energy", "method": {"name": "r²SCAN", "program": "our DFT code", "known_error": "On alloys and other crystals with few anions or none in our tests, it missed measured formation enthalpies by 0.05 eV per atom and volumes by 1.5% on average. Its competing phases and elements may have used any of our builds. Put on one zero, their energies agreed within 0.13 meV per atom in nine of ten, but about one magnetic run in fifty ended in another state."}, "notes": ["A learned potential took the relaxation's first steps, and DFT finished it. No distortion of lower symmetry was looked for, except any that an order of spins or orbitals brings, so the crystal may be unstable against one.", "The values with spin–orbit coupling rest on a further run, with no atom moved. All the others leave it out. In our tests on six compounds, our DFT code and VASP differed by 0.01 eV per atom on average in the coupling's effect on the formation energy.", "The hull is built from a list of measured and predicted phases of these elements, in the same method. Most of those were relaxed by a learned potential and then loosely by DFT, which in a few left the potential's cell as it was.", "In our tests the cohesive energies of 22 transition metals missed by 0.4 eV per atom on average, and a compound carries its elements' errors in proportion.", "The states at the Fermi level are averaged over about 0.1 eV.", "A label such as Pt1 counts that element's sites, in the structure's order.", "The formation energy is relative to hcp Sc (ferromagnetic in r²SCAN, unlike the real metal; the moments lower that metal by about 40 meV per Sc atom), fcc Pt and hcp Zn.", "Our list of phases has no other structure of this formula, so none was compared."], "values": {"formation_energy_eV_per_atom": -0.755, "energy_above_hull_meV_per_atom": 55, "cohesive_energy_eV_per_atom": 4.59, "band_gap_eV": 0.0, "states_at_fermi_level_per_eV_per_atom": 0.3, "unenhanced_sommerfeld_coefficient_mJ_per_K2_per_mol_of_atoms": 0.71, "density_g_per_cm3": 14.45, "volume_Å3_per_atom": 14.73, "magnetic_order": "none", "formation_energy_with_spin_orbit_eV_per_atom": -0.723, "band_gap_with_spin_orbit_eV": 0.0, "states_at_fermi_level_with_spin_orbit_per_eV_per_atom": 0.29, "dimensions_of_bonding": 3, "is_polar": false, "nearest_neighbours_Å": {"Pt–Zn": 2.64, "Sc–Pt": 2.81}, "neighbours": {"Sc": "8 Pt at 2.81 Å and 4 Sc at 2.92 Å [cuboctahedron]", "Pt1": "8 Zn at 2.66 Å and 4 Pt at 2.92 Å", "Pt2": "4 Zn at 2.68 Å, 4 Sc at 2.81 Å and 4 Pt at 2.92 Å", "Pt3": "8 Zn (4 at 2.64 and 4 at 2.67 Å) and 4 Pt at 2.92 Å", "Zn1": "8 Pt (4 at 2.64 and 4 at 2.68 Å) and 4 Zn at 2.92 Å", "Zn2": "8 Pt (4 at 2.66 and 4 at 2.67 Å) and 4 Zn at 2.92 Å"}, "shortest_distances_of_other_pairs_Å": {"Sc–Zn": 3.62}, "lowest_mixture_of_other_formulas": [{"formula": "ScPt4Zn3", "space_group": "I4/mmm", "share_of_atoms": 0.8, "formation_energy_eV_per_atom": -0.854, "structure_is_by_analogy": true}, {"formula": "PtZn", "space_group": "P4/mmm", "share_of_atoms": 0.2, "formation_energy_eV_per_atom": -0.632, "structure_is_from": "the Materials Project"}], "energy_above_that_mixture_meV_per_atom": 55}, "structure": {"cell": {"a": 2.924, "c": 17.226}, "sites": [["Sc", "1a", 0, 0, 0], ["Pt", "1d", 0.5, 0.5, 0.5], ["Pt", "2h", 0.5, 0.5, 0.1108], ["Pt", "2h", 0.5, 0.5, 0.3054], ["Zn", "2g", 0, 0, 0.2099], ["Zn", "2g", 0, 0, 0.4031]], "relaxed_in": "r²SCAN", "before_relaxation": {"source": "a calculated one from the Alexandria database", "space_group": "P4/mmm", "cell": {"a": 2.941, "c": 17.522}, "sites": [["Sc", "1a", 0, 0, 0], ["Pt", "1d", 0.5, 0.5, 0.5], ["Pt", "2h", 0.5, 0.5, 0.1095], ["Pt", "2h", 0.5, 0.5, 0.3052], ["Zn", "2g", 0, 0, 0.2097], ["Zn", "2g", 0, 0, 0.4031]]}}, "notes_on_the_results": {"notes": ["No lower state came from starting with parallel or opposed spins."]}, "run_times": {"relaxation_and_ground_state": ["The learned potential PET-MAD, first guess at the structure, which DFT may not use (10 atoms): 8 s on 4 vCPUs (Intel Xeon).", "Our DFT code, r²SCAN single point, 8 runs: from 10 s (10 atoms, 64 k-points, spin-polarised) to 28 s (20 atoms, 121 k-points, spin-polarised, light settings) on 4 vCPUs (AMD EPYC), summing to 2.4 min.", "Our DFT code, r²SCAN single point, 3 runs (20 atoms, 144 k-points, spin-polarised, light settings): 11 to 18 s each on 16 vCPUs (AMD EPYC), summing to 46 s.", "Our DFT code, r²SCAN relaxation, 2 runs (10 atoms): 12 s (324 k-points, 7 steps) and 14 s (576 k-points, 4 steps) on 16 vCPUs (AMD EPYC).", "Our DFT code, r²SCAN single point with band energies (10 atoms, 507 k-points, bands at 169 k-points): 11 s on 16 vCPUs (AMD EPYC).", "Our DFT code, r²SCAN single point with density of states (10 atoms, 162 k-points, 1,296-point k-mesh for the density of states): 24 s on 4 vCPUs (AMD EPYC).", "Our DFT code, r²SCAN+SOC single point with density of states (10 atoms, 162 k-points, 1,296-point k-mesh for the density of states): 25 s on 16 vCPUs (AMD EPYC).", "Together these used 40 vCPU-minutes."]}}